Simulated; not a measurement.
{"formula": "HfRhIr", "space_group": "P6_3/mmc", "property": "Bader charges", "method": {"name": "r²SCAN, with Bader's analysis of the density", "program": "our DFT code", "known_error": "In our tests on over 100 crystals, our DFT code's and VASP's mean charges of an element differed by 0.01 e in the median, and by about 0.3 e at most, in perchlorates, where our DFT code's match a calculation with all the electrons."}, "notes": ["A Bader charge is not an oxidation state: in a salt it's usually smaller, and in an alloy it also counts how the atoms share the space.", "Our own script averages the atoms' charges, and gives any maximum of the density on a bond between two like atoms of a non-metal or metalloid to those atoms.", "Electrons between the atoms, as in an electride, count as an atom's unless the density has a maximum there.", "The values leave out spin–orbit coupling."], "structure": {"cell": {"a": 4.475, "c": 5.487}, "sites": [["Hf", "2c", "1/3", "2/3", 0.25], ["Rh", "2d", "1/3", "2/3", 0.75], ["Ir", "2a", 0, 0, 0]], "relaxed_in": "r²SCAN", "starting_structure": "a calculated one from the Alexandria database"}, "values": {"mean_charges_e": {"Hf": 1.81, "Rh": -0.85, "Ir": -0.96}, "mean_basin_volumes_Å3": {"Hf": 11.6, "Rh": 16.8, "Ir": 19.1}}, "ground_state": {"method": "r²SCAN", "program": "our DFT code", "energy_above_hull_meV_per_atom": 78, "magnetic_order": "none"}, "run_times": {"this_property": ["Our DFT code, r²SCAN single point with Bader charges (6 atoms, 1,089 k-points): 23 s on 4 vCPUs (Intel Xeon)."]}}